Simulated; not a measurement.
{"formula": "Sr2NpZrO6", "space_group": "C2/m", "property": "effective masses", "method": {"name": "r²SCAN without spin–orbit coupling or phonons, as the bare bands' conductivity masses, averaged over each edge's carriers at 300 K", "program": "The DFT code and BoltzTraP2 26.3.1"}, "notes": ["A carrier's mass is the harmonic mean over directions.", "The distance to the next band is the least at one k-point, among the states within 0.1 eV of the edge.", "The moments are held in their order, which a real crystal may have lost at 300 K. Another order, even of nearly the same energy, can halve or double a heavy mass.", "Values are capped at 50 mₑ. A heavier mass is only rough, and the interpolation's noise can make it far too light.", "In reality an actinide's 5f bands are much changed by spin–orbit coupling and by correlation, which are left out, so the figures for any edge that is made of them are only a rough guide.", "The remaining notes are on the crystal's structure and ground state.", "A partly filled 5f shell has several states in r²SCAN, and a calculation can end in one that is up to 0.1 eV per atom above the lowest, with another gap and another ranking of the magnetic orders.", "The ground state's moments on neptunium are the spins alone, without the orbital moments that spin–orbit coupling brings. The real moments on neptunium, and their order, may be quite different, or they may vanish.", "r²SCAN puts the filled 5f levels of neptunium too high and the empty ones too low, so the real gap may be much wider than r²SCAN's, as it was by 1.5 to 2 eV in our tests of three dioxides.", "With spin–orbit coupling a gap in r²SCAN is usually too narrow, so it needn't be nearer the real one than the gap without.", "r²SCAN can choose the wrong magnetic order, or give one to a crystal that really has none."], "caution": "Some of these results are doubtful; see the notes after them.", "structure": {"cell": {"a": 10.239, "b": 5.967, "c": 5.98, "beta": 125.07}, "sites": [["Sr", "4i", 0.2485, 0, 0.7311], ["Np", "2a", 0, 0, 0], ["Zr", "2d", 0, 0.5, 0.5], ["O", "4i", 0.2584, 0, 0.1583], ["O", "8j", 0.0569, 0.2557, 0.3156]], "relaxed_in": "r²SCAN", "starting_structure": "a calculated one from the Open Quantum Materials Database"}, "values": {"electron_mass_mₑ": "over 50", "electron_masses_by_direction_mₑ": {"along b": "over 50", "at 7° from c": "over 50", "at 7° from the normal to the bc plane": "over 50"}, "electron_density_of_states_mass_mₑ": 32, "effective_density_of_conduction_states_at_300_K_per_cm3": 4.5e+21, "distance_to_the_next_conduction_band_of_its_spin_eV": 0.13, "hole_mass_mₑ": 19, "hole_masses_by_direction_mₑ": {"along b": 11, "at 19° from the normal to the ab plane": 14, "at 19° from a": "over 50"}, "hole_density_of_states_mass_mₑ": 18, "effective_density_of_valence_states_at_300_K_per_cm3": 1.9e+21, "distance_to_the_next_valence_band_of_its_spin_eV": 0.01}, "ground_state": {"method": "r²SCAN", "program": "dft", "energy_above_hull_meV_per_atom": 23, "magnetic_order": "antiferromagnetic"}, "notes_on_the_results": {"notes": ["Electrons: 410 mₑ along b, 1100 at 7° from c and 2000 at 7° from the normal to the bc plane, with a harmonic mean of 790. Their density-of-states mass, with all bands and valleys, is 31.7 mₑ. At the edge's own wavevector, the next band of its spin lies 0.13 eV higher. Among the states within 0.1 eV of the edge, that vertical distance is no smaller.", "Holes: 11.1 mₑ along b, 14.4 at 19° from the normal to the ab plane and 1100 at 19° from a, with a harmonic mean of 18.7. Their density-of-states mass, with all bands and valleys, is 17.9 mₑ. At the edge's own wavevector, the next band of its spin lies 0.07 eV lower. Among the states within 0.1 eV of the edge, that vertical distance falls to about 0.01 eV.", "The gap of these bands, 1.78 eV, is well under HSE06's, 3.76, so their edges may be other states than the real ones, or have other shapes.", "The magnetic cell is twice as large as the crystal's primitive cell. That folds the bands, so the next band can be the same one, brought from another wavevector."], "on_the_method": {"known_error": "We have no test on magnets or on bands as narrow as its electrons' and holes', whose masses depend strongly on the functional, and whose real carriers often hop as small polarons."}}, "run_times": {"this_property": ["r²SCAN single point with band energies, 5 runs (20 atoms, 147 k-points, spin-polarised): from 43 s (bands at 57 k-points) to 3.0 min (bands at 320 k-points) on 16 vCPUs, summing to 8.7 min.", "BoltzTraP2, band interpolation and Boltzmann transport (20 atoms, 16 bands, 225 irreducible k-points): 7 s on 4 vCPUs (AMD EPYC).", "Together these used 2.3 vCPU-hours."]}}